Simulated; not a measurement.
{"formula": "Li2ZrP2", "space_group": "P-3m1", "property": "orbital make-up of the electronic states", "method": {"name": "r²SCAN, with Löwdin's projections of the states", "program": "our DFT code", "known_error": "In our tests on 61 crystals, our DFT code and VASP agreed within 0.05 eV on a centre and 1 point on a share nine times in ten, but another choice of orbitals often changes a share by 10 to 60% of itself, and typically moves a centre by 0.1 eV, or by 0.3 for an early metal's d and 0.7 for a metal's p."}, "notes": ["Our DFT code projects the states on free atoms' orbitals, made orthogonal by Löwdin's method, and our own script averages over energy, so counts and shares are approximate.", "A shell's centre is the mean energy of the middle 80% of its filled states, over all its element's atoms, and its marks are the means around their 10% and 90% points. Its count includes its share of the bonds, so a formally empty shell has one too.", "Energies are from the Fermi level, and states are counted down to −17 eV. A shell may have gaps between its marks, so its centre is a mean and needn't be a level. Weight in a distant band can pull a mark far out, and the centre too.", "Densities of states are of both spins, and are converged to about 5%, except beside narrow peaks and in dips. Those at the Fermi level are averaged over about 0.1 eV, so beside a steep edge they take in its tail.", "The rest of the states lies in shells that aren't named, such as most elements' outer s, or in no orbital, as between the atoms. Most metals' empty p shells aren't projected on, so their neighbours' counts and shares take in part of that weight."], "caution": "The crystal's structure or ground state is in some doubt; see the notes after the results.", "structure": {"cell": {"a": 3.866, "c": 6.595}, "sites": [["Li", "2d", "1/3", "2/3", 0.3755], ["Zr", "1a", 0, 0, 0], ["P", "2d", "1/3", "2/3", 0.7736]], "relaxed_in": "r²SCAN", "starting_structure": "a calculated one, made by putting other elements into a structure from the Materials Project or the Crystallography Open Database and relaxing it with the learned potential PET-OMat"}, "values": {"filled_shells": {"Zr 4d": {"electrons_per_atom": 2.8, "centre_eV": null, "lower_mark_eV": null, "upper_mark_eV": -1.7}, "P 3p": {"electrons_per_atom": 4.3, "centre_eV": -2.71, "lower_mark_eV": -4.2, "upper_mark_eV": -1.2}}, "states_at_the_fermi_level_per_eV_per_atom": 0.032, "mean_states_per_eV_per_atom_in_ranges_from_the_fermi_level": {"−1.5 to 0 eV": 0.21, "−0.3 to 0 eV": 0.031, "0 to 0.3 eV": 0.074, "0 to 1.5 eV": 0.29}, "shares_at_the_fermi_level_percent": {"Zr 4d": 57, "P 3p": 33, "the rest": 11}, "states_at_the_fermi_level_per_eV_per_atom_of_its_element": {"Zr 4d": 0.091, "P 3p": 0.026}}, "ground_state": {"method": "r²SCAN", "program": "our DFT code", "energy_above_hull_meV_per_atom": 0, "magnetic_order": "none"}, "notes_on_the_results": {"notes": ["Part of Zr 4d lies far down, among the s bands, which pull its lower mark down to −8.2 eV, and can pull its centre too, which comes out at −3.33 eV, so neither is given as a value.", "Within 1.5 eV of the Fermi level the density of states, per eV and atom and averaged over about 0.1 eV, is highest (0.63) at the lower end of that range. Within 1.5 eV of the Fermi level it is lowest (0.019) at −0.05 eV.", "The remaining notes are on the crystal's structure and ground state.", "The ground state's bands, in r²SCAN, touch or overlap only slightly, and that functional can close a real gap."]}, "run_times": {"this_property": ["Our DFT code, r²SCAN single point with density of states (5 atoms, 726 k-points, 4,000-point k-mesh for the density of states): 9 s on 4 vCPUs (AMD EPYC)."]}}